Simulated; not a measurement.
{"formula": "LaTe", "space_group": "Fm-3m", "property": "the elastic constants, and the bulk, shear and Young's moduli", "method": {"name": "small strains, starting from the crystal as relaxed in rVV10", "program": "VASP 6.6.1", "run_in": "rVV10", "as_run": ["VASP strained the relaxed crystal, in rVV10."], "in_general": "The cell is strained slightly along each independent direction, its atoms are relaxed, and the elastic constants are read from the stresses, in the ground state's own method and magnetic order. The moduli are Hill's means for a dense polycrystal at 0 K. They say how a perfect crystal gives at first, and nothing of when it yields or breaks. Our DFT code, VASP or ABINIT gives the forces and stresses, and our own scripts fit the constants to them. Outside our DFT code they also relax the atoms, and they correct VASP's stress for its cutoff."}, "notes": ["VASP strained the relaxed crystal, in rVV10."], "caution": "Some of these results are doubtful; see the notes after them.", "structure": {"cell": {"a": 6.543}, "sites": [["La", "4a", 0, 0, 0], ["Te", "4b", 0.5, 0.5, 0.5]], "relaxed_in": "rVV10", "starting_structure": "a measured one from the Crystallography Open Database"}, "values": {"bulk_modulus_in_GPa": 55, "shear_modulus_in_GPa": 21, "Young's_modulus_in_GPa": 56}, "notes_on_the_results": {"notes": ["Elastic constants in GPa (atoms relaxed under strains of about 2%): C₁₁ = 139, C₁₂ = 13.1, C₄₄ = 7.9.", "A polycrystal, by Hill's mean: bulk modulus 55.0 GPa, shear modulus 21.0 GPa, Young's modulus 55.8 GPa, Poisson's ratio 0.33. The crystal is so anisotropic that the mean is only a rough guide, since Reuss's and Voigt's bounds put the shear modulus between 12.1 and 29.8 GPa."]}, "run_times": {"this_calculation": ["The learned potential PET-OMat, finite-difference Hessian to precondition DFT's relaxation, 2 runs (2 atoms): 1 s each on 4 vCPUs (AMD EPYC).", "VASP, rVV10 relaxation in a fixed cell for the elastic constants, 2 runs (2 atoms, 18×18×18 k-mesh, 1 step): 1.8 to 1.9 min each on 16 vCPUs.", "Together these used 60 vCPU-minutes."]}}